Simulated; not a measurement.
{"formula": "GdIr2", "space_group": "Fd-3m", "property": "relaxed structure and ground state", "method": {"name": "r²SCAN+D3", "program": "dft", "in_general": "The crystal is relaxed with density functional theory in a plane-wave PAW code, using r²SCAN+D3, with spin. That is r²SCAN, a meta-GGA functional, with the D3(BJ) correction for dispersion forces. DFT starts from a learned potential's guess (PET-MAD or PET-OMat) where that lies near the starting structure, and from the starting structure too where the guess goes far. A few collinear magnetic orders are tried wherever a moment survives, and the relaxation keeps the starting symmetry unless such an order lowers it. All this is at 0 K, for perfectly ordered crystals, without zero-point energy, spin–orbit coupling or a Hubbard U. D3 adds an attraction between pairs of atoms, whose strength goes by their elements and their numbers of neighbours. It is used with Becke–Johnson damping and without its three-body term. D4 has one, but its pair terms differ too, since they depend on charges and have other fitted numbers. In the binding between layers, chains or molecules, that difference outweighed the triples in about half of 38 crystals that we compared. For some elements the pairs' strength can change abruptly with the number of neighbours, which put steps of up to 75 meV per atom in the energies of their measured crystals as we scaled the cells. Such steps turned up with Cr, Mn, Fe, Co, Ni, Ge, Mo, Tc, Ru, Pd, In, Sn, W, Re, Tl and Pb, though seldom with some of them."}, "values": {"volume_Å3_per_atom": 17.8, "density_g_per_cm3": 16.84, "formation_energy_eV_per_atom": -0.836, "band_gap_eV": 0.0, "magnetic_order": "ferromagnetic", "net_spin_moment_μB_per_formula_unit": 7.05, "largest_atomic_spin_moment_μB": 7.1}, "structure": {"origin_choice": 2, "cell": {"a": 7.532}, "sites": [["Gd", "8a", 0.125, 0.125, 0.125], ["Ir", "16d", 0.5, 0.5, 0.5]], "relaxed_in": "r²SCAN+D3", "starting_structure": "a measured one from the Crystallography Open Database", "before_relaxation": {"space_group": "Fd-3m", "origin_choice": 2, "cell": {"a": 7.55}, "sites": [["Gd", "8a", 0.125, 0.125, 0.125], ["Ir", "16d", 0.5, 0.5, 0.5]]}}, "measured": ["Measured at an unlisted temperature: a = 7.550 Å (Compton and Matthias, Acta Crystallographica 12, 651, 1959; COD 2310173). The relaxed volume is 0.7% smaller."], "notes_on_the_results": {"notes": ["Relaxed GdIr₂: space group Fd-3m, 6 atoms in the primitive cell, 17.80 Å³ per atom, 16.84 g/cm³", "Neighbours: Gd has 12 Ir at 3.12 Å and 4 Gd at 3.26 Å. Ir has 6 Ir at 2.66 Å and 6 Gd at 3.12 Å [icosahedron].", "Formation energy: −0.836 eV per atom, from ferromagnetic hcp Gd (space group P6_3/mmc) and fcc Ir (space group Fm-3m).", "Magnetism: ferromagnetic, with a net moment of 7.05 μB per formula unit (μ₀M = 1.538 T). The moments within atomic spheres, whose radii are about 0.4 of each atom's shortest bond and so grow with it, are Gd 7.10, Ir −0.11 μB.", "This is the lowest state found from six collinear starts. On the structure relaxed from parallel spins, rougher runs with fewer k-points give the states these energies in meV per Gd, by the share of Gd–Gd pairs that are opposed: parallel, 0; 3/4 at 3.26 Å and 1/4 at 6.25 Å, +18.0; 1/4 at 3.26 Å and 3/4 at 6.25 Å, +21; 1/4 at 3.26 Å and 7/12 at 6.25 Å, +21; all at 3.26 Å and all at 6.25 Å, +25. With the full k-points, and relaxed only where that promised a gain, the best other state lies 18.4 meV per Gd higher. The list leaves out further states, from +24 up.", "Band gap (r²SCAN+D3): none, so it is a metal. The density of states at the Fermi level, averaged over about 0.1 eV, is 0.43 per eV per atom. Its spin polarisation is 13%, in favour of the majority spin."]}, "run_times": {"this_calculation": ["r²SCAN+D3 single point, 8 runs (spin-polarised): from 8 s (6 atoms, 5×5×5 k-mesh) to 40 s (12 atoms, 256 k-points, light settings) on 4 vCPUs (AMD EPYC), summing to 2.6 min.", "r²SCAN+D3 single point, 3 runs (spin-polarised): from 14 s (24 atoms, 108 k-points, light settings) to 46 s (12 atoms, 216 k-points, light settings) on 16 vCPUs, summing to 75 s.", "r²SCAN+D3 relaxation (6 atoms, 7×7×7 k-mesh, spin-polarised, 5 steps): 17 s on 4 vCPUs (AMD EPYC).", "r²SCAN+D3 single point with band energies (6 atoms, 1,024 k-points, bands at 83 k-points, spin-polarised): 26 s on 4 vCPUs (Intel Xeon).", "s-dftd3, D3 dispersion energies at several volumes (6 atoms): 1 s on 4 vCPUs (AMD EPYC).", "Together these used 33 vCPU-minutes."]}}